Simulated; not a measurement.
{"property": "formation energy and charge levels of a defect in a 2D semiconductor or insulator", "host": "monolayer MoSe₂ (2H)", "formula": "MoSe2", "defect": "an interstitial of Be inside the layer", "symbol": "Be_i", "series": ["Interstitials in monolayer MoSe₂, with what is put in changing", "Monolayers with Be as an interstitial, with the host changing"], "method": "Plane-wave PAW DFT in our DFT code, on a free-standing monolayer that repeats only in its plane, with no symmetry and no vibrations. r²SCAN+rVV10 made 90 rough relaxations in a cell of 48 sites at one k-point, from different sites, remade bonds, random moves and net spins, and from the lowest neutral shapes among 120 relaxations in a learned potential. The search had no starts from the learned potential PET-MAD. In 3,051 other cases its starts gave a neutral form over 0.1 eV (4% of a typical gap) below the other first starts' in 1.0%, and such a form of another defect in 2.4%. That test covered only neutral states. r²SCAN+rVV10 relaxed the lowest few at each charge in the main cell of 108 sites at Γ, and HSE06, which has no dispersion here, relaxed the lowest few of those, and each charge's shape at the next. r²SCAN+rVV10 also tried HSE06's lowest. rev-vdW-DF2 relaxed only r²SCAN+rVV10's lowest, or failing that HSE06's. Each of these three functionals has its own lattice, which is held. Forces were brought under 0.025 eV/Å. The charges from −2 to +2 were tried. The screened hybrid is a single point on HSE06's structure. It is r²SCAN with a share of exact exchange that follows the sheet's calculated screening, from 6% at short range to 100% at long range. Spin–orbit coupling is only in the values that name it, which are single points with any moment along the normal. Each listed charge's lowest state in the main cell was tested by our DFT code's search for lower electronic states. A charged cell is corrected to a lone defect by our own form of the dielectric-slab correction (after Komsa and others, Phys. Rev. X 4, 031044), with r²SCAN+rVV10's static polarisabilities and the far atoms' potentials.", "lab_check_and_known_error": "This kind missed its lab check for levels, sites and ionisation energies, and passed it for the type of doping. The levels were measured by tunnelling in Mo and W dichalcogenides on substrates, while these sheets are free, and are themselves uncertain by 0.1 to 0.35 eV. With spin–orbit shifts added, HSE06's one-electron levels missed 21 measured depths by 0.30 eV on average (14% of the gap, against a mark of 10%), mostly by being shallower, and ordered 87% of clearly different pairs rightly. Its charge transition levels missed 12 by 0.29 eV (15%), the screened hybrid's by 0.27 (14%), and both ordered only 55% rightly. HSE06 had the measured type of doping in 24 of 26 cases, and the site, shape or spin in 10 of 14, some of them measured on thicker crystals, and two hosts' ionisation energies missed by 3% on average. Before doubtful measurements were set aside those were 25 of 29, 10 of 15 and, for three hosts, 6%. No formation energy was checked against a measurement. In r²SCAN+rVV10, and mostly in Mo and W dichalcogenides, a cell about twice as large moved formation energies and levels by 0.02 eV on average (under 1% of the mean energy or gap), though a shallow carrier's can move by 0.2. In that functional VASP repeated 49 formation energies to 0.02 eV on average (0.7% of their mean size), and 99 levels to under 0.01 eV (0.3% of the gap). In 59 cases from across this kind, a search with three times the starts found an HSE06 state that was over 0.1 eV lower (4% of a typical gap) at 10 of 195 charges, by up to 0.85 eV, though at none in a Mo or W dichalcogenide.", "definitions": "A defect counts as named while its guests stay near their sites and no other atom leaves its own by most of a bond. Other defects of the same atoms, such as swaps, weren't searched in full. Charge transition levels are thermodynamic, between the lowest shapes and spins found at each charge, and include the weakly screened energy of charging a sheet in vacuum. Of the band gaps, only the screened hybrid's and G₀W₀'s have that energy too, so a level just beyond another method's edge (a negative depth) can be inside a free sheet's gap. The screened hybrid's depths can be a few tenths of an eV too large, as its gap is mostly wider than G₀W₀'s and lacks spin–orbit coupling. A substrate or a dielectric would narrow the gap, and make donors and acceptors shallower. A carrier spreads over the cell if its mean weight on the outer half of the atoms is over 60% of that on all. A charge that is only such a carrier isn't counted, and a method that doesn't hold a charge has no value for its levels. A defect that is positive at mid-gap acts as a donor, and one that is negative as an acceptor, while a neutral one may still be a deep trap. There two charges are given where a level lies within 0.1 eV, and a neutral defect's spread carrier counts as given up. The screening length is 2π times the in-plane polarisability. One-electron levels are Kohn–Sham eigenvalues above that method's valence band, aligned by the far atoms with no charge correction. They're among the ten bands on either side of the last filled one, less those that spread over the cell. Without spin or spin–orbit coupling each holds two electrons. HSE06's solid reservoirs have r²SCAN+rVV10's cells, which are scaled to its own minimum unless they hold layers, chains or molecules. In a limit that is rich in one of the host's elements, the monolayer sets the other's, and no further compound is considered. A method in which the monolayer is unstable against its elements has no such limits. Heights count from the bent sheet, and nearest atoms are in Å from the defect's middle, with z along the normal. Moments are Hirshfeld's. A small v is a vacancy.", "notes": ["In the screened hybrid the charge -2 is stable over less than 0.15 eV, which is within the method's error."], "host_values": {"lattice_constants_Å": {"HSE06": [3.281], "r²SCAN+rVV10": [3.304], "rev-vdW-DF2": [3.304]}, "bonds_in_HSE06_Å": {"Mo–Se": [2.51]}, "band_gap_eV": {"HSE06": 1.98, "screened hybrid": 2.44, "r²SCAN+rVV10": 1.57, "rev-vdW-DF2": 1.49, "r²SCAN+rVV10 with spin–orbit coupling": 1.46, "G₀W₀ from r²SCAN, on HSE06's structure": 2.18}, "valence_band_from_the_vacuum_eV": {"HSE06": -5.72, "screened hybrid": -5.99, "r²SCAN+rVV10": -5.58, "rev-vdW-DF2": -5.53, "r²SCAN+rVV10 with spin–orbit coupling": -5.48}, "static_screening_length_in_r²SCAN+rVV10_Å": 49.5, "carriers_trapped_by_the_perfect_sheet": {"about": "In the same cells and methods, the sheet with no defect was searched for a pair of holes or of electrons that traps itself, from joined atoms and broken bonds, and in HSE06 for a single carrier, from a few distortions. A positive depth means that they are lower trapped than in the band, and a negative one that the state is metastable. No barrier to trapping was calculated, and none of this was checked against a measurement.", "states": [{"carriers": "an electron", "structure_in_HSE06": "No bond is made or broken. The largest moment is 0.53 μB, on Mo.", "transition": "(0/-1)", "below_the_conduction_band_eV": {"HSE06": -0.29, "screened hybrid": -0.07}}]}, "formation_energy_eV_per_formula_unit": {"HSE06": -2.31, "r²SCAN+rVV10": -2.05, "rev-vdW-DF2": -1.85}}, "formation_energy_when_neutral_eV": {"from hcp Be": {"HSE06": 2.29, "r²SCAN+rVV10": 2.36, "rev-vdW-DF2": 2.44}}, "energy_released_as_the_free_neutral_atom_joins_the_sheet_eV": {"HSE06": 1.4, "r²SCAN+rVV10": 1.52, "rev-vdW-DF2": 1.18}, "charge_with_the_Fermi_level_at_mid_gap": {"HSE06": "0", "screened hybrid": "+1 or 0", "r²SCAN+rVV10": "+1 or 0", "rev-vdW-DF2": "+1 or 0"}, "charges_stable_within_the_gap": {"HSE06": [2, 1, 0, -1], "screened hybrid": [2, 1, 0, -1, -2]}, "charge_transition_levels": [{"transition": "(+2/+1)", "from_the_vacuum_eV": {"HSE06": -5.41, "screened hybrid": -5.39, "r²SCAN+rVV10": -5.43, "rev-vdW-DF2": -5.4, "r²SCAN+rVV10 with spin–orbit coupling": -5.43}, "above_the_valence_band_eV": {"HSE06": 0.31, "screened hybrid": 0.59, "r²SCAN+rVV10": 0.15, "rev-vdW-DF2": 0.13, "r²SCAN+rVV10 with spin–orbit coupling": 0.05}, "below_the_conduction_band_eV": {"HSE06": 1.67, "screened hybrid": 1.84, "r²SCAN+rVV10": 1.42, "rev-vdW-DF2": 1.36, "r²SCAN+rVV10 with spin–orbit coupling": 1.41}}, {"transition": "(+1/0)", "from_the_vacuum_eV": {"HSE06": -4.9, "screened hybrid": -4.85, "r²SCAN+rVV10": -4.88, "rev-vdW-DF2": -4.84, "r²SCAN+rVV10 with spin–orbit coupling": -4.87}, "above_the_valence_band_eV": {"HSE06": 0.82, "screened hybrid": 1.14, "r²SCAN+rVV10": 0.7, "rev-vdW-DF2": 0.69, "r²SCAN+rVV10 with spin–orbit coupling": 0.61}, "below_the_conduction_band_eV": {"HSE06": 1.16, "screened hybrid": 1.3, "r²SCAN+rVV10": 0.87, "rev-vdW-DF2": 0.8, "r²SCAN+rVV10 with spin–orbit coupling": 0.85}}, {"transition": "(0/-1)", "from_the_vacuum_eV": {"HSE06": -4.29, "screened hybrid": -4.16, "r²SCAN+rVV10": -4.21, "rev-vdW-DF2": -4.32, "r²SCAN+rVV10 with spin–orbit coupling": -4.21}, "above_the_valence_band_eV": {"HSE06": 1.43, "screened hybrid": 1.83, "r²SCAN+rVV10": 1.37, "rev-vdW-DF2": 1.22, "r²SCAN+rVV10 with spin–orbit coupling": 1.28}, "below_the_conduction_band_eV": {"HSE06": 0.55, "screened hybrid": 0.61, "r²SCAN+rVV10": 0.2, "rev-vdW-DF2": 0.28, "r²SCAN+rVV10 with spin–orbit coupling": 0.19}}, {"transition": "(-1/-2)", "from_the_vacuum_eV": {"HSE06": -3.6, "screened hybrid": -3.57, "r²SCAN+rVV10": -3.6, "rev-vdW-DF2": -3.65, "r²SCAN+rVV10 with spin–orbit coupling": -3.59}, "above_the_valence_band_eV": {"HSE06": 2.12, "screened hybrid": 2.42, "r²SCAN+rVV10": 1.98, "rev-vdW-DF2": 1.89, "r²SCAN+rVV10 with spin–orbit coupling": 1.89}, "below_the_conduction_band_eV": {"HSE06": -0.14, "screened hybrid": 0.02, "r²SCAN+rVV10": -0.41, "rev-vdW-DF2": -0.39, "r²SCAN+rVV10 with spin–orbit coupling": -0.43}, "notes_on_the_results": {"caution": ["In HSE06 and the screened hybrid the perfect sheet's own level for trapped electrons is deeper than this one or within 0.2 eV of it, so in this step the defect holds them little better, if at all."]}}], "agreement_of_the_methods": "HSE06, r²SCAN+rVV10 and rev-vdW-DF2 agree on the sign of the formation energy from the elements, and span 0.15 eV, or 6% of the largest. HSE06, screened hybrid, r²SCAN+rVV10 and rev-vdW-DF2 agree on its charge at mid-gap, though a level lies close to there. From the vacuum, the 4 functionals' (+2/+1) levels span 0.04 eV, or 2% of HSE06's gap. From the vacuum, the 4 functionals' (+1/0) levels span 0.06 eV, or 3% of HSE06's gap. From the vacuum, the 4 functionals' (0/-1) levels span 0.16 eV, or 8% of HSE06's gap. From the vacuum, the 4 functionals' (-1/-2) levels span 0.08 eV, or 4% of HSE06's gap.", "states": [{"charge": 2, "method": "HSE06", "net_spin_μB": 0, "structure": "One Be lies 1.62 Å from the sheet's middle plane, in a hollow, with 3 Se at 2.07 Å and 3 Mo at 2.49 Å.", "Bader_charges_e": ["Be +1.50"], "one_electron_levels_in_the_gap_eV": {"HSE06": ["1.62: empty, 56% on Mo, 33% on Se, 12% on Be", "1.73 (×2): empty, 73% on Mo, 24% on Se", "1.86 (×2): empty, 63% on Mo, 35% on Se"], "r²SCAN+rVV10 with spin–orbit coupling": ["1.12 (×2): empty", "1.20 (×4): empty", "1.32 (×4): empty", "1.46 (×2): empty"]}, "charge_correction_eV": 2.9, "nearest_atoms": ["Be 0.00 0.00 -1.73", "Se 1.79 1.03 -1.88", "Se -1.79 1.03 -1.87", "Se 0.00 -2.07 -1.88", "Mo 1.67 -0.96 -0.15", "Mo -1.67 -0.96 -0.15", "Mo 0.00 1.93 -0.15", "Se 1.63 0.94 1.50", "Se -1.63 0.94 1.50", "Se 0.00 -1.88 1.50", "Se 0.00 3.85 -1.74", "Se 3.34 -1.93 -1.74", "Se -3.34 -1.93 -1.74"]}, {"charge": 1, "method": "HSE06", "net_spin_μB": 1, "structure": "One Be lies 1.38 Å from the sheet's middle plane, in a hollow, with 3 Se at 2.06 (×2) and 2.13 Å and 3 Mo at 2.41 (×2) and 2.47 Å.", "largest_moments_μB": ["Mo 0.70", "Mo 0.17", "Mo 0.17", "Mo 0.05"], "Bader_charges_e": ["Be +1.46"], "one_electron_levels_in_the_gap_eV": {"HSE06": ["0.63: up, filled, 67% on Mo, 29% on Se", "1.70: up, empty, 73% on Mo, 24% on Se", "1.81: up, empty, 58% on Mo, 34% on Se, 8% on Be", "1.95 (×2): up, empty, 66% on Mo, 33% on Se", "1.80: down, empty, 77% on Mo, 21% on Se", "1.83: down, empty, 68% on Mo, 29% on Se", "1.90: down, empty, 63% on Mo, 30% on Se, 7% on Be"], "r²SCAN+rVV10 with spin–orbit coupling": ["0.70: filled", "1.18: empty", "1.27: empty", "1.31 (×2): empty", "1.38: empty", "1.44 (×2): empty"]}, "charge_correction_eV": 0.73, "nearest_atoms": ["Be 0.00 0.00 -1.49", "Se 1.77 0.99 -1.85", "Se -1.77 0.99 -1.85", "Se 0.00 -2.10 -1.86", "Mo 1.69 -1.08 -0.14", "Mo -1.69 -1.08 -0.14", "Mo 0.00 2.07 -0.15", "Se 1.59 0.90 1.47", "Se -1.59 0.90 1.47", "Se 0.00 -1.94 1.51"]}, {"charge": 0, "method": "HSE06", "net_spin_μB": 2, "structure": "One Be lies 1.05 Å from the sheet's middle plane, in a hollow, with 3 Se at 2.12 Å and 3 Mo at 2.35 Å.", "largest_moments_μB": ["Mo 0.64", "Mo 0.64", "Mo 0.64"], "Bader_charges_e": ["Be +1.47"], "one_electron_levels_in_the_gap_eV": {"HSE06": ["0.52 (×2): up, filled, 65% on Mo, 30% on Se, 5% on Be", "0.05: down, filled, 63% on Mo, 29% on Se, 7% on Be", "1.84 (×2): down, empty, 73% on Mo, 24% on Se"], "r²SCAN+rVV10 with spin–orbit coupling": ["0.59: filled", "0.67: filled", "1.35 (×2): empty"]}, "nearest_atoms": ["Be 0.00 0.00 -1.15", "Se 1.74 1.01 -1.81", "Se -1.74 1.01 -1.81", "Se 0.00 -2.01 -1.81", "Mo 1.83 -1.06 -0.13", "Mo 0.00 2.12 -0.13", "Mo -1.83 -1.06 -0.13", "Se 0.00 -1.85 1.48", "Se 1.60 0.92 1.48", "Se -1.60 0.92 1.48"], "next_states_found": [{"higher_by_eV": {"HSE06": 0.06}, "net_spin_μB": 0, "structure": "One Be lies in the sheet's middle plane, in a hollow, with 3 Mo at 2.05 and 2.24 (×2) Å and 4 Se at 2.30 Å."}, {"higher_by_eV": {"HSE06": 0.17}, "net_spin_μB": 0, "structure": "One Be lies 1.03 Å from the sheet's middle plane, in a hollow, with 3 Se at 2.12 Å and 3 Mo at 2.33 (×2) and 2.37 Å. Its moments are opposed (a broken-symmetry state), so this isn't a true gap between multiplets."}]}, {"charge": -1, "method": "HSE06", "net_spin_μB": 1, "structure": "One Be lies in the sheet's middle plane, in a hollow, with 3 Mo at 2.13 and 2.25 (×2) Å and 4 Se at 2.37 Å.", "largest_moments_μB": ["Mo 0.40", "Mo 0.39", "Mo 0.08", "Mo 0.08", "Mo 0.06", "Mo -0.05"], "Bader_charges_e": ["Be +1.53"], "one_electron_levels_in_the_gap_eV": {"HSE06": ["0.30: up, filled, 62% on Mo, 30% on Se, 8% on Be", "0.50: up, filled, 64% on Mo, 30% on Se, 6% on Be", "0.31: down, filled, 61% on Mo, 30% on Se, 10% on Be", "0.36: down, filled, 60% on Mo, 35% on Se, 5% on Be", "1.60: down, empty, 69% on Mo, 25% on Se, 6% on Be"], "r²SCAN+rVV10 with spin–orbit coupling": ["0.31: filled", "0.37 (×2): filled", "0.53: filled", "1.13: empty"]}, "charge_correction_eV": 0.71, "nearest_atoms": ["Be 0.00 0.00 0.00", "Mo -1.85 -1.06 0.00", "Mo 2.05 -0.94 0.00", "Mo 0.21 2.25 0.00", "Se 0.14 -1.76 1.57", "Se -1.46 1.01 1.57", "Se 0.14 -1.76 -1.57", "Se -1.46 1.01 -1.57", "Se 1.84 1.06 1.61", "Se 1.84 1.06 -1.61", "Mo 0.14 -3.71 0.00", "Mo -3.14 1.98 0.00"]}, {"charge": -2, "method": "HSE06", "net_spin_μB": 0, "structure": "One Be lies in the sheet's middle plane, in a hollow, with 3 Mo at 2.24 Å and 6 Se at 2.44 Å.", "Bader_charges_e": ["Be +1.57"], "one_electron_levels_in_the_gap_eV": {"HSE06": ["0.39: filled, 61% on Mo, 35% on Se", "0.73 (×2): filled, 64% on Mo, 28% on Se, 8% on Be"], "r²SCAN+rVV10 with spin–orbit coupling": ["0.43 (×2): filled", "0.68 (×2): filled", "0.76 (×2): filled"]}, "charge_correction_eV": 2.89, "nearest_atoms": ["Be 0.00 0.00 0.00", "Mo 1.94 -1.12 0.00", "Mo 0.00 2.24 0.00", "Mo -1.94 -1.12 0.00", "Se 1.62 0.94 1.57", "Se 1.62 0.94 -1.57", "Se 0.00 -1.87 -1.57", "Se 0.00 -1.87 1.57", "Se -1.62 0.94 1.57", "Se -1.62 0.94 -1.57", "Mo 3.29 1.90 0.00", "Mo 0.00 -3.80 0.00", "Mo -3.30 1.90 0.00"]}], "lowest_neutral_shapes_of_the_search": [{"method": "r²SCAN+rVV10, roughly, in the small cell", "above_the_lowest_eV": 0.0, "net_spin_μB": 2, "structure": "One Be lies 1.09 Å from the sheet's middle plane, in a hollow, with 3 Se at 2.11 Å and 3 Mo at 2.37 Å."}, {"method": "r²SCAN+rVV10, roughly, in the small cell", "above_the_lowest_eV": 0.18, "net_spin_μB": 0, "structure": "One Be lies in the sheet's middle plane, in a hollow, with 3 Mo at 2.06 and 2.25 (×2) Å and 4 Se at 2.32 Å. Of the host's atoms, these have drawn together: Mo–Mo from 3.30 to 2.95 Å (×2)."}], "run_times": ["r²SCAN+rVV10 single point in our DFT code (48 atoms): 16 s on 4 vCPUs (AMD EPYC).", "r²SCAN+rVV10 rough relaxations of the search, up to eight in turn, in our DFT code, 18 runs (49 atoms): 94 to 1,476 s each on 4 vCPUs (AMD EPYC 9755).", "relaxations with a learned potential, and not DFT (49 atoms): 9 s on one shared H100.", "r²SCAN+rVV10 single point in our DFT code, 7 runs (108 to 109 atoms): 37 to 214 s each on 16 vCPUs (AMD EPYC, AMD EPYC 9755).", "r²SCAN+rVV10 relaxation in our DFT code, 6 runs (109 atoms): 107 to 317 s each on 16 vCPUs (AMD EPYC 9755, Intel Xeon 6975P-C).", "HSE06 single point in our DFT code (108 atoms): 18 s on one H200.", "HSE06 relaxation in our DFT code, 15 runs (109 atoms): 13 to 55 s each on one H100.", "HSE06 search for a lower electronic state in our DFT code, 6 runs (109 atoms): 45 to 61 s each on one H100.", "r²SCAN+rVV10 search for a lower electronic state in our DFT code, 6 runs (109 atoms): 529 to 1,381 s each on 16 vCPUs (AMD EPYC 9755).", "screened hybrid single point in our DFT code (108 atoms): 23 s on one H200.", "screened hybrid single point with a search for a lower electronic state in our DFT code, 5 runs (109 atoms): 41 to 122 s each on one H100.", "rev-vdW-DF2 single point in our DFT code (108 atoms): 30 s on 16 vCPUs (AMD EPYC).", "rev-vdW-DF2 relaxation with a search for a lower electronic state in our DFT code, 5 runs (109 atoms): 124 to 466 s each on 16 vCPUs (AMD EPYC 9755).", "r²SCAN+rVV10 spin–orbit single point in our DFT code (108 atoms): 14 s on one H200.", "r²SCAN+rVV10 spin–orbit single point with a search for a lower electronic state in our DFT code, 5 runs (109 atoms): 24 to 61 s each on one H100."]}